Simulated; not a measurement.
{"formula": "La2Fe2Al", "space_group": "Cmmm", "property": "altermagnetism and spin splitting", "method": {"name": "r²SCAN", "program": "dft", "known_error": "Its classing of a given order agreed with a second analysis for all 137 antiferromagnets in our tests, so it is as sure as the calculated order and structure."}, "notes": ["These values belong to the calculated collinear order, which may well not be the real one, and another order would have others.", "The remaining notes are on the crystal's structure and ground state.", "r²SCAN puts the magnetic metals Cr, Fe and Co too low in energy beside many of their compounds, so one that has been made can seem unstable, most of all where that element is among its competing phases.", "r²SCAN can give a metal moments that are too large, or that the real one lacks, and can choose the wrong order."], "caution": "The crystal's structure or ground state is in some doubt; see the notes after the results.", "values": {"is_altermagnet": false, "largest_spin_moment_within_a_sphere_μB": 2.55}, "structure": {"cell": {"a": 3.766, "b": 13.825, "c": 4.436}, "sites": [["La", "4i", 0, 0.131, 0], ["Fe", "4j", 0, 0.3031, 0.5], ["Al", "2c", 0.5, 0, 0.5]], "relaxed_in": "r²SCAN", "starting_structure": "a guess, made by putting other elements into a known structure and scaling its cell"}, "ground_state": {"method": "r²SCAN", "program": "dft", "energy_above_hull_meV_per_atom": 232, "magnetic_order": "antiferromagnetic", "kind_of_order_is_decided_in_this_method": false}, "notes_on_the_results": {"notes": ["In the calculated order, spins are parallel out to 3.77 Å, and opposed in half of the Fe–Fe pairs at 4.44 Å and in half at 5.04 Å. The real crystal's pattern can be another.", "It isn't an altermagnet, since a translation takes one spin's atoms to the other's, which makes the two spins' bands the same at every k-point. None of the orders that were searched is one.", "The remaining notes are on the crystal's structure and ground state.", "The magnetic order is undecided, since the lowest states are too close to rank with confidence."]}}